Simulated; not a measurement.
{"formula": "ThIr2Ge2", "space_group": "P4/nmm", "property": "orbital make-up of the electronic states", "method": {"name": "r²SCAN, with Löwdin's projections of the states", "program": "our DFT code", "known_error": "In our tests on 61 crystals, our DFT code and VASP agreed within 0.05 eV on a centre and 1 point on a share nine times in ten, but another choice of orbitals often changes a share by 10 to 60% of itself, and typically moves a centre by 0.1 eV, or by 0.3 for an early metal's d and 0.7 for a metal's p."}, "notes": ["Our DFT code projects the states on free atoms' orbitals, made orthogonal by Löwdin's method, and our own script averages over energy, so counts and shares are approximate.", "A shell's centre is the mean energy of the middle 80% of its filled states, over all its element's atoms, and its marks are the means around their 10% and 90% points. Its count includes its share of the bonds, so a formally empty shell has one too.", "Energies are from the Fermi level, and states are counted down to −12 eV, or −17 for Th 6d, Ge 4s and Ge 4p. A shell may have gaps between its marks, so its centre is a mean and needn't be a level. Weight in a distant band can pull a mark far out, and the centre too.", "Densities of states are of both spins, and are converged to about 5%, except beside narrow peaks and in dips. Those at the Fermi level are averaged over about 0.1 eV, so beside a steep edge they take in its tail.", "The rest of the states lies in shells that aren't named, such as most elements' outer s, or in no orbital, as between the atoms. Most metals' empty p shells aren't projected on, so their neighbours' counts and shares take in part of that weight.", "The d shell of Th is wide enough to take in part of the neighbours' states, so its weight in the filled states and at the Fermi level can be too high.", "The f shell of Th is empty in the free atom, so its count is mixed in from other states, and its weight in the filled states and at the Fermi level depends much on the projection.", "These states are calculated without spin–orbit coupling, which would split Ir 5d, Th 5f and Th 6d."], "values": {"filled_shells": {"Th 6d": {"electrons_per_atom": 2.7, "centre_eV": -3.02, "lower_mark_eV": -8.3, "upper_mark_eV": -0.4}, "Th 5f": {"electrons_per_atom": 0.6, "centre_eV": -2.09, "lower_mark_eV": -5.4, "upper_mark_eV": -0.3}, "Ir 5d": {"electrons_per_atom": 8.0, "centre_eV": -3.25, "lower_mark_eV": -5.6, "upper_mark_eV": -1.4}, "Ge 4s": {"electrons_per_atom": 1.3, "centre_eV": -9.58, "lower_mark_eV": -11.2, "upper_mark_eV": -3.9}, "Ge 4p": {"electrons_per_atom": 2.7, "centre_eV": -4.1, "lower_mark_eV": -6.8, "upper_mark_eV": -0.9}}, "states_at_the_fermi_level_per_eV_per_atom": 0.55, "mean_states_per_eV_per_atom_in_ranges_from_the_fermi_level": {"−1.5 to 0 eV": 0.57, "−0.3 to 0 eV": 0.46, "0 to 0.3 eV": 0.47, "0 to 1.5 eV": 0.42}, "shares_at_the_fermi_level_percent": {"Th 6d": 37, "Ir 5d": 24, "Ge 4p": 19, "Th 5f": 11, "Ge 4s": 3, "the rest": 6}, "states_at_the_fermi_level_per_eV_per_atom_of_its_element": {"Th 6d": 1.03, "Th 5f": 0.3, "Ir 5d": 0.34, "Ge 4s": 0.044, "Ge 4p": 0.26}}, "structure": {"origin_choice": 2, "cell": {"a": 4.26, "c": 10.115}, "sites": [["Th", "2c", 0.25, 0.25, 0.2542], ["Ir", "2a", 0.75, 0.25, 0], ["Ir", "2c", 0.25, 0.25, 0.6273], ["Ge", "2b", 0.75, 0.25, 0.5], ["Ge", "2c", 0.25, 0.25, 0.8682]], "relaxed_in": "r²SCAN", "starting_structure": "a calculated one from the Materials Project"}, "ground_state": {"method": "r²SCAN", "program": "our DFT code", "energy_above_hull_meV_per_atom": 0, "magnetic_order": "none"}, "notes_on_the_results": {"notes": ["Within 1.5 eV of the Fermi level the density of states, per eV and atom and averaged over about 0.1 eV, is highest (0.66) at −1.30 eV. Within 1.5 eV of the Fermi level it is lowest (0.33) at +0.70 eV."]}, "run_times": {"this_property": ["Our DFT code, r²SCAN single point with density of states (10 atoms, 256 k-points, 1,792-point k-mesh for the density of states): 21 s on 16 vCPUs (AMD EPYC)."]}}